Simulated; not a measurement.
{"formula": "AgCuCdSiSe4", "space_group": "I-4", "property": "Bader charges", "method": {"name": "r²SCAN, with Bader's analysis of the density", "program": "our DFT code", "known_error": "In our tests on over 100 crystals, our DFT code's and VASP's mean charges of an element differed by 0.01 e in the median, and by about 0.3 e at most, in perchlorates, where our DFT code's match a calculation with all the electrons."}, "notes": ["A Bader charge is not an oxidation state: in a salt it's usually smaller, and in an alloy it also counts how the atoms share the space.", "Our own script averages the atoms' charges, and gives any maximum of the density on a bond between two like atoms of a non-metal or metalloid to those atoms.", "The remaining notes are on the crystal's structure and ground state.", "r²SCAN puts Cu's and Ag's filled d levels too high, so such a compound's gap is typically 0.6 to 1.1 eV too narrow, and can close."], "structure": {"cell": {"a": 5.83, "c": 11.275}, "sites": [["Ag", "2a", 0, 0, 0], ["Cu", "2b", 0, 0, 0.5], ["Cd", "2c", 0, 0.5, 0.25], ["Si", "2d", 0, 0.5, 0.75], ["Se", "8g", 0.2056, 0.2622, 0.6266]], "relaxed_in": "r²SCAN", "starting_structure": "a calculated one from the Open Quantum Materials Database"}, "values": {"mean_charges_e": {"Ag": 0.32, "Cu": 0.43, "Cd": 0.84, "Si": 2.12, "Se": -0.93}, "mean_basin_volumes_Å3": {"Ag": 23.0, "Cu": 15.4, "Cd": 22.0, "Si": 9.3, "Se": 30.5}}, "ground_state": {"method": "r²SCAN", "program": "our DFT code", "energy_above_hull_meV_per_atom": 12, "magnetic_order": "none"}, "run_times": {"this_property": ["Our DFT code, r²SCAN single point with Bader charges (8 atoms, 200 k-points): 19 s on 4 vCPUs (AMD EPYC)."]}}